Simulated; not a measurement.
{"formula": "Ba2As6O11", "space_group": "P1", "property": "infrared spectrum", "method": {"name": "r²SCAN, from the harmonic vibrations at Γ and the Born charges", "program": "dft", "known_error": "In our tests of r²SCAN on 200 measured infrared and Raman lines of 41 crystals, half of the frequencies were within 1.6% and nine in ten within 7%, soft ones worst, but no intensity was compared with a measurement."}, "notes": ["By symmetry, the optical modes are 54A, seen in both Raman and infrared spectra.", "Only a few kinds of bond are examined in naming a mode's motion, so it may also stretch others.", "The lines are at their harmonic, transverse frequencies. Stability away from Γ wasn't calculated. Intensities are areas, averaged over directions and for a mole of the formula as it's written. A relative one has the largest as 100. Only the main shares of the kinetic energy are given.", "The remaining notes are on the crystal's structure and ground state.", "The gap in r²SCAN is typically 20 to 30% too narrow, by our tests."], "caution": "Some of these results are doubtful; see the notes after them.", "values": {"infrared_active_lines": 54, "strongest_line_cm-1": 603, "its_intensity_km_per_mol": 1616, "total_intensity_km_per_mol": 12585, "highest_polar_longitudinal_frequency_cm-1": 852, "lines": [{"frequency_cm-1": 40, "symmetry": "A", "relative_intensity": 3, "raman_active": true, "kinetic_energy": "O 39%, Ba 32%, As 29%"}, {"frequency_cm-1": 58, "symmetry": "A", "relative_intensity": 0, "raman_active": true, "kinetic_energy": "As 56%, Ba 22%, O 22%"}, {"frequency_cm-1": 64, "symmetry": "A", "relative_intensity": 0, "raman_active": true, "kinetic_energy": "As 61%, O 29%"}, {"frequency_cm-1": 69, "symmetry": "A", "relative_intensity": 1, "raman_active": true, "kinetic_energy": "Ba 50%, As 27%, O 23%"}, {"frequency_cm-1": 75, "symmetry": "A", "relative_intensity": 1, "raman_active": true, "kinetic_energy": "Ba 42%, As 32%, O 25%"}, {"frequency_cm-1": 81, "symmetry": "A", "relative_intensity": 7, "raman_active": true, "kinetic_energy": "As 47%, Ba 27%, O 26%"}, {"frequency_cm-1": 85, "symmetry": "A", "relative_intensity": 4, "raman_active": true, "kinetic_energy": "Ba 36%, As 32%, O 32%"}, {"frequency_cm-1": 93, "symmetry": "A", "relative_intensity": 1, "raman_active": true, "kinetic_energy": "Ba 44%, As 31%, O 25%"}, {"frequency_cm-1": 97, "symmetry": "A", "relative_intensity": 1, "raman_active": true, "kinetic_energy": "As 58%, O 24%, Ba 18%"}, {"frequency_cm-1": 104, "symmetry": "A", "relative_intensity": 0, "raman_active": true, "kinetic_energy": "Ba 46%, As 31%, O 23%"}, {"frequency_cm-1": 107, "symmetry": "A", "relative_intensity": 1, "raman_active": true, "kinetic_energy": "As 43%, O 35%, Ba 22%"}, {"frequency_cm-1": 107, "symmetry": "A", "relative_intensity": 3, "raman_active": true, "kinetic_energy": "As 50%, O 32%, Ba 19%"}, {"frequency_cm-1": 115, "symmetry": "A", "relative_intensity": 1, "raman_active": true, "kinetic_energy": "O 40%, Ba 30%, As 29%"}, {"frequency_cm-1": 121, "symmetry": "A", "relative_intensity": 4, "raman_active": true, "kinetic_energy": "As 39%, O 31%, Ba 30%"}, {"frequency_cm-1": 129, "symmetry": "A", "relative_intensity": 2, "raman_active": true, "kinetic_energy": "As 43%, O 38%, Ba 19%"}, {"frequency_cm-1": 139, "symmetry": "A", "relative_intensity": 6, "raman_active": true, "kinetic_energy": "As 37%, O 31%, Ba 31%"}, {"frequency_cm-1": 144, "symmetry": "A", "relative_intensity": 2, "raman_active": true, "kinetic_energy": "As 55%, O 38%"}, {"frequency_cm-1": 158, "symmetry": "A", "relative_intensity": 1, "raman_active": true, "kinetic_energy": "As 50%, O 44%"}, {"frequency_cm-1": 163, "symmetry": "A", "relative_intensity": 0, "raman_active": true, "kinetic_energy": "As 67%, O 31%"}, {"frequency_cm-1": 170, "symmetry": "A", "relative_intensity": 0, "raman_active": true, "kinetic_energy": "As 48%, O 47%"}, {"frequency_cm-1": 175, "symmetry": "A", "relative_intensity": 0, "raman_active": true, "kinetic_energy": "As 50%, O 46%"}, {"frequency_cm-1": 190, "symmetry": "A", "relative_intensity": 2, "raman_active": true, "kinetic_energy": "As 56%, O 42%"}, {"frequency_cm-1": 198, "symmetry": "A", "relative_intensity": 3, "raman_active": true, "kinetic_energy": "O 53%, As 45%"}, {"frequency_cm-1": 209, "symmetry": "A", "relative_intensity": 0, "raman_active": true, "kinetic_energy": "O 71%, As 27%"}, {"frequency_cm-1": 228, "symmetry": "A", "relative_intensity": 8, "raman_active": true, "kinetic_energy": "O 53%, As 47%"}, {"frequency_cm-1": 241, "symmetry": "A", "relative_intensity": 13, "raman_active": true, "kinetic_energy": "O 77%, As 22%"}, {"frequency_cm-1": 266, "symmetry": "A", "relative_intensity": 2, "raman_active": true, "kinetic_energy": "O 70%, As 30%"}, {"frequency_cm-1": 284, "symmetry": "A", "relative_intensity": 6, "raman_active": true, "kinetic_energy": "O 60%, As 40%"}, {"frequency_cm-1": 293, "symmetry": "A", "relative_intensity": 23, "raman_active": true, "kinetic_energy": "O 68%, As 32%"}, {"frequency_cm-1": 302, "symmetry": "A", "relative_intensity": 20, "raman_active": true, "kinetic_energy": "O 62%, As 38%"}, {"frequency_cm-1": 304, "symmetry": "A", "relative_intensity": 41, "raman_active": true, "kinetic_energy": "O 77%, As 23%"}, {"frequency_cm-1": 316, "symmetry": "A", "relative_intensity": 18, "raman_active": true, "kinetic_energy": "O 86%"}, {"frequency_cm-1": 340, "symmetry": "A", "relative_intensity": 2, "raman_active": true, "kinetic_energy": "O 82%, As 18%"}, {"frequency_cm-1": 347, "symmetry": "A", "relative_intensity": 6, "raman_active": true, "kinetic_energy": "O 80%, As 19%"}, {"frequency_cm-1": 352, "symmetry": "A", "relative_intensity": 14, "raman_active": true, "kinetic_energy": "O 68%, As 32%"}, {"frequency_cm-1": 363, "symmetry": "A", "relative_intensity": 5, "raman_active": true, "kinetic_energy": "O 91%"}, {"frequency_cm-1": 430, "symmetry": "A", "relative_intensity": 70, "raman_active": true, "kinetic_energy": "O 82%, As 18%", "motion": "stretches As–O"}, {"frequency_cm-1": 435, "symmetry": "A", "relative_intensity": 9, "raman_active": true, "kinetic_energy": "O 81%, As 19%", "motion": "stretches As–O"}, {"frequency_cm-1": 480, "symmetry": "A", "relative_intensity": 9, "raman_active": true, "kinetic_energy": "O 78%, As 22%"}, {"frequency_cm-1": 488, "symmetry": "A", "relative_intensity": 8, "raman_active": true, "kinetic_energy": "O 82%, As 18%", "motion": "stretches As–O"}, {"frequency_cm-1": 507, "symmetry": "A", "relative_intensity": 7, "raman_active": true, "kinetic_energy": "O 82%, As 18%", "motion": "stretches As–O"}, {"frequency_cm-1": 555, "symmetry": "A", "relative_intensity": 71, "raman_active": true, "kinetic_energy": "O 85%", "motion": "stretches As–O"}, {"frequency_cm-1": 564, "symmetry": "A", "relative_intensity": 57, "raman_active": true, "kinetic_energy": "O 78%, As 22%", "motion": "stretches As–O"}, {"frequency_cm-1": 569, "symmetry": "A", "relative_intensity": 32, "raman_active": true, "kinetic_energy": "O 82%, As 18%", "motion": "stretches As–O"}, {"frequency_cm-1": 576, "symmetry": "A", "relative_intensity": 11, "raman_active": true, "kinetic_energy": "O 83%, As 17%", "motion": "stretches As–O"}, {"frequency_cm-1": 603, "symmetry": "A", "relative_intensity": 100, "raman_active": true, "kinetic_energy": "O 89%", "motion": "stretches As–O"}, {"frequency_cm-1": 635, "symmetry": "A", "relative_intensity": 12, "raman_active": true, "kinetic_energy": "O 86%", "motion": "stretches As–O"}, {"frequency_cm-1": 652, "symmetry": "A", "relative_intensity": 90, "raman_active": true, "kinetic_energy": "O 87%", "motion": "stretches As–O"}, {"frequency_cm-1": 745, "symmetry": "A", "relative_intensity": 13, "raman_active": true, "kinetic_energy": "O 90%", "motion": "stretches As–O"}, {"frequency_cm-1": 751, "symmetry": "A", "relative_intensity": 25, "raman_active": true, "kinetic_energy": "O 90%", "motion": "stretches As–O"}, {"frequency_cm-1": 815, "symmetry": "A", "relative_intensity": 30, "raman_active": true, "kinetic_energy": "O 87%", "motion": "stretches As–O"}, {"frequency_cm-1": 823, "symmetry": "A", "relative_intensity": 6, "raman_active": true, "kinetic_energy": "O 86%", "motion": "stretches As–O"}, {"frequency_cm-1": 831, "symmetry": "A", "relative_intensity": 11, "raman_active": true, "kinetic_energy": "O 85%", "motion": "stretches As–O"}, {"frequency_cm-1": 833, "symmetry": "A", "relative_intensity": 12, "raman_active": true, "kinetic_energy": "O 85%, As 15%", "motion": "stretches As–O"}]}, "structure": {"cell": {"a": 5.278, "b": 7.129, "c": 9.105, "alpha": 71.04, "beta": 86.42, "gamma": 82.83}, "sites": [["Ba", "1a", 0, 0, 0], ["Ba", "1a", 0.4692, 0.6168, 0.8624], ["As", "1a", 0.0404, 0.897, 0.5439], ["As", "1a", 0.4887, 0.7026, 0.3467], ["As", "1a", 0.499, 0.1804, 0.2658], ["As", "1a", 0.507, 0.166, 0.7059], ["As", "1a", 0.969, 0.4379, 0.1805], ["As", "1a", 0.9818, 0.4286, 0.6164], ["O", "1a", 0.1142, 0.9579, 0.7], ["O", "1a", 0.2365, 0.71, 0.2395], ["O", "1a", 0.2379, 0.2655, 0.1332], ["O", "1a", 0.2361, 0.3325, 0.7545], ["O", "1a", 0.3532, 0.7672, 0.5164], ["O", "1a", 0.5249, 0.9853, 0.881], ["O", "1a", 0.597, 0.9484, 0.2354], ["O", "1a", 0.7231, 0.3052, 0.1222], ["O", "1a", 0.7378, 0.3207, 0.753], ["O", "1a", 0.9052, 0.6612, 0.6535], ["O", "1a", 0.964, 0.62, 0.0066]], "relaxed_in": "r²SCAN", "starting_structure": "a calculated one from the Alexandria database"}, "ground_state": {"method": "r²SCAN", "program": "dft", "energy_above_hull_meV_per_atom": 0, "magnetic_order": "none"}, "notes_on_the_results": {"notes": ["The second strongest line, at 652 cm⁻¹, is 90% as strong as the strongest, so a small error could make them change places.", "The Born charges, as means over directions and each element's atoms, are 2.82 for Ba, 2.70 for As and −1.99 for O. A line's dipole needn't follow from the mean Born charges, since their principal values run from 1.63 to 3.92 for As and from −3.90 to −0.89 for O."]}, "run_times": {"this_property": ["r²SCAN DFPT Γ-point phonons, permittivity and Born charges with their ground state (19 atoms, 36 k-points, further k-points of its own for the field's response): 1.8 min on 16 vCPUs (Intel Xeon)."]}}